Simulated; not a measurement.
{"fragment": "AlHCl", "formula": "AlHCl", "face": "η₂-CuAl(001)", "about": "Part of a network of reactions for the thermal atomic layer deposition of CuAl on itself. The slab was cut from the crystal at rev-vdW-DF2's lattice (a = 12.064, b = 4.085, c = 6.914 Å), and is 11.3 Å thick, with its lowest 70% of atoms held and Al and Cu outermost. That cell is monoclinic, with β = 124.9°. In rev-vdW-DF2 it had the lowest surface energy of 43 endings of 6 low-index faces that aren't polar, each in its smallest cell, at chemical potentials midway between those of the film's equilibria with its two neighbouring solids. In rev-vdW-DF2's tests of this slab with Cl, CO and an adatom, a finer k-mesh than the energies' moved an energy of adsorption by up to 0.02 eV (1.6%), a wider cell (where the site was the same) by 0.01 eV (1.1%), and more held layers by 0.05 eV (3.6%), where the percentages are of those energies' mean size. The film is taken to be this form of the crystal, though it may grow in another, or be amorphous.", "method": "Plane-wave PAW DFT. rev-vdW-DF2 made the structures and vibrations, from starts that learned potentials proposed, and r²SCAN+rVV10, optB88-vdW and RPBE are single points on those structures. optB88-vdW is close kin to rev-vdW-DF2, so their agreement shows little, and RPBE has no dispersion, so it binds large fragments too weakly. A star marks what is adsorbed. Each fragment is alone in its cell on a clean face, where a film that grows is crowded and rough. Energies are electronic, with no zero-point energy unless they say so. The slab is Al60Cu55, with its lowest 80 atoms held, in a cell of 1.23 nm² by 27.5 Å, with a dipole correction. Its k-mesh is 2×2 shifted for structures and 3×3 shifted for energies, which are extrapolated from a Gaussian smearing of 0.2 eV. Each energy had a search for lower electronic states. rev-vdW-DF2's also tested for a magnet, and the other methods have spin only where it found one. Free molecules and solids were relaxed in rev-vdW-DF2 too, in cells and meshes of their own, and each method has one cutoff for them and the slab. Atoms count as bonded within 1.22 times the sum of their covalent radii plus 0.1 Å, and hollows of different stacking aren't told apart. Wavenumbers are with the slab held still, so by the reduced mass the stretch of a bond to one of its atoms is too low, by up to about half where that atom is much the lighter.", "search": "The learned potential PET-MAD relaxed 40 starts, which were made by docking it at random sites. It then tried 16 changes to the lowest. Another learned potential relaxed 96 more starts. DFT relaxed 5 of the proposed structures.", "known_errors": ["Against 9 binding energies of H, O and small molecules on Ru, Rh and Ir, derived from measurements, the mean absolute error was 0.33 eV (29% of the mean size) in rev-vdW-DF2, 0.49 (43%) in r²SCAN+rVV10, 0.33 (29%) in optB88-vdW and 0.29 (25%) in RPBE. In rev-vdW-DF2, all of them were too strong. RPBE's error is mostly that of NH₃ and two alkanes, which it binds too weakly or not at all. In rev-vdW-DF2, 7 differences between them of over 0.2 eV (0.61 on average) were 25% off, and 100% had the right sign. So rev-vdW-DF2 missed our pass mark (0.2 eV and 25%, with differences under 50% off and 85% right in sign). Trends between faces are barely tested. No measured case had a halogen, a precursor or a large ligand, or was on Mo or a compound.", "In all 26 whole reactions that were checked against tabulated enthalpies (of metal halides, carbonyls and RuO₄), all four methods put the way from the gaseous precursor to the film too far uphill, by a mean 1.6 to 1.9 eV a molecule (47% to 57% of the mean size). Their spread doesn't show this error, and how it's shared among the steps is unknown.", "A random 75 early fragments were searched again, about three times as hard and from another seed. In rev-vdW-DF2 that found a state over 0.1 eV lower (3% of a mean formation energy) in 6 of them, by at most 0.8 eV. The larger ones among them had had about 50 to 65 starts on PET-MAD, where later ones have 112."], "first_starts_that_became_something_else_on_PET-MAD": {"AlH* + Cl*": 1}, "formation_energy_eV": {"reaction": "Al(solid) + HCl(g) → AlHCl*", "rev-vdW-DF2": -1.91, "r²SCAN+rVV10": -1.91, "optB88-vdW": -2.14, "RPBE": -1.57, "range": "0.57 eV, 30% of their mean size (0.23 eV without RPBE)", "signs": "agree"}, "in_rev-vdW-DF2": {"bonded": "Al to 3 Al and 1 Cu; H to 1 Al", "bonds_to_the_slab_Å": {"Al1–Cu(s)": [2.58], "Al1–Al(s)": [2.66, 2.66, 3.01], "H3–Al(s)": [1.73]}, "own_bonds_Å": {"Al1–Cl2": 2.14, "Al1–H3": 1.74}, "bader_charge_e": -0.16, "bader_charges_e": {"Al1": 1.48, "Cl2": -0.81, "H3": -0.82}, "work_function_eV": {"clean": 4.09, "with_it": 4.84}, "d_band_centre_of_the_bonded_atoms_when_clean_eV": -3.45, "largest_move_of_a_slab_atom_Å": 0.34, "wavenumbers_cm-1": "43 54 117 155 210 471 490 1054 1475", "poses_and_their_eV_above_it_on_the_structures_mesh": [["Al to 3 Al and 1 Cu; H to 1 Al", 0.0], ["Al to 3 Al and 2 Cu; Cl to 1 Al; H to 1 Al", 0.05], ["Al to 3 Al and 2 Cu; Cl to 1 Al; H to 1 Al", 0.1], ["Al to 3 Al and 2 Cu; H to 1 Al", 0.15]], "structure_Å": "Al1 0.00 0.00 1.71; Cl2 -0.19 -0.32 3.82; H3 0.89 1.49 1.64; Al(s) 1.30 2.19 0.10; Cu(s) -0.97 -1.64 -0.02; Al(s) 1.57 -1.48 0.14; Al(s) -2.05 0.66 0.15"}, "run_times": ["a search for a fragment's poses with the learned potential PET-MAD (118 atoms): 174 s on 16 vCPUs (AMD EPYC).", "relaxations with a learned potential, and not DFT (118 atoms): 13 s on one shared H100.", "rev-vdW-DF2 relaxation of a slab, 6 runs (115 to 118 atoms): 73 to 213 s each on 16 vCPUs (AMD EPYC, Intel Xeon).", "rev-vdW-DF2 single point on a slab, with a search for lower electronic states, 4 runs (115 to 118 atoms): 61 to 699 s each on 16 vCPUs (AMD EPYC, Intel Xeon).", "r²SCAN+rVV10 single point on a slab, with a search for lower electronic states, 2 runs (115 to 118 atoms): 171 to 305 s each on 16 vCPUs (AMD EPYC).", "optB88-vdW single point on a slab, with a search for lower electronic states, 2 runs (115 to 118 atoms): 41 to 266 s each on 16 vCPUs (AMD EPYC, Intel Xeon).", "RPBE single point on a slab, with a search for lower electronic states, 2 runs (115 to 118 atoms): 35 to 43 s each on 16 vCPUs (AMD EPYC).", "rev-vdW-DF2 force constants of an adsorbate by finite differences in the DFT code (118 atoms): 321 s on 16 vCPUs (AMD EPYC)."]}